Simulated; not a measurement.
{"formula": "HfO2", "space_group": "Pnma", "property": "refractive index and optical absorption", "method": {"name": "r²SCAN by independent particles, moved to HSE06's gap, without excitons, local fields, phonons or spin–orbit coupling", "program": "dft", "known_error": "In our tests on 54 crystals with direct gaps over 1.2 eV, it missed the refractive index measured below the gap by 3% on average, while Abbe numbers were about a quarter too high, and absorption near the edge was often only half the measured."}, "notes": ["The remaining notes are on the crystal's structure and ground state.", "The gap in r²SCAN is typically 20 to 30% too narrow, by our tests."], "caution": "Some of these results are doubtful; see the notes after them.", "values": {"refractive_index_at_long_wavelengths": 2.22, "electronic_permittivity": 4.94, "refractive_index_at_589_nm": 2.26, "refractive_index_at_589_nm_by_polarisation": {"along a": 2.27, "along b": 2.24, "along c": 2.27}, "birefringence_at_long_wavelengths": 0.025, "birefringence_at_589_nm": 0.027, "abbe_number": 49, "onset_of_direct_absorption_at_1_per_μm_eV": 5.89, "onset_above_band_gap_eV": 0.91, "onset_of_direct_absorption_at_10_per_μm_eV": 6.62, "direct_absorption_at_589_nm_per_μm": 0, "efficiency_of_an_ideal_solar_cell_0.5_μm_thick_by_direct_absorption_percent": 0.0}, "measured": ["Measured on HfO2 (phase not stated): electronic permittivity 4 (from refractive index squared).", "Measured on HfO2 (phase not stated): refractive index 1.95 (infrared).", "Measured on HfO2 (phase not stated): refractive index 2.08 (at 600 nm, 298 K).", "Measured on HfO2 (phase not stated): refractive index 2.122 (at 589 nm)."], "structure": {"cell": {"a": 5.541, "b": 3.316, "c": 6.468}, "sites": [["Hf", "4c", 0.2478, 0.25, 0.1091], ["O", "4c", 0.3601, 0.25, 0.4243], ["O", "4c", 0.4775, 0.25, 0.8404]], "relaxed_in": "r²SCAN", "starting_structure": "a calculated one from the Materials Project"}, "ground_state": {"method": "r²SCAN", "program": "dft", "energy_above_hull_meV_per_atom": 116, "magnetic_order": "none"}, "notes_on_the_results": {"notes": ["Every transition is moved up by 1.00 eV, which makes the least direct gap 4.98 eV, as in HSE06. That is also its band gap.", "The transition across r²SCAN's least direct gap, at Γ, is forbidden or nearly so: its Kane energy 2|p|²/m is under 0.01 eV. The first transition at that point whose mean Kane energy is 1 eV or more lies 1.84 eV higher.", "Direct absorption that is under 1 per μm, but can still matter in a thick piece, begins at the least direct gap of 4.98 eV.", "Some polarisation reaches 1 per μm at 5.83 eV, and at 6.01 eV all of them do, a spread of 0.18 eV. By axis, it is first reached at 5.83 eV along a, 5.95 eV along b and 6.01 eV along c.", "Up to 12 eV, the mean ε₂, smoothed, has a peak of 10 at 10.4 eV.", "Spin–orbit coupling, which is left out, narrows the least direct gap by 0.06 eV, and may move the onsets by as much.", "The onsets share the error of HSE06's gap. In our tests on crystals other than halides to which it gave 4 to 6 eV, HSE06 missed 14 measured band gaps by 0.4 eV on average, nearly always too narrow, and 28 edges of absorption by as much, either way.", "The remaining notes are on the crystal's structure and ground state.", "The crystal lies 116 meV per atom above another structure of this formula, a measured one (COD 1528988) in space group P2_1/c."]}, "run_times": {"this_property": ["HSE06 single point (12 atoms, 54 k-points): 15 s on 16 vCPUs (Intel Xeon).", "r²SCAN single point with independent-particle optics, 2 runs (12 atoms, 144 k-points): 8 s (1 k-point for the optics, 39 empty bands) and 1.8 min (50 empty bands) on 4 vCPUs (AMD EPYC).", "Together these used 12 vCPU-minutes."]}}